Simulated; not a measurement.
{"material": "amorphous SiO₂/largely crystalline HfO₂ with an oxide layer of 75% Sr and 25% Ho", "family": "dipole layers between amorphous silica and largely crystalline hafnia", "design": {"dopant": "Sr", "codopant": "Ho", "share": 25}, "added_cations_1e14_per_cm2": {"Ho": 1.81, "Sr": 5.44}, "method": "Learned potentials made this structure. NEP89 quenched the two films, and PET-MAD relaxed them, and then, with every mass set to 25 u, melted the middle of the stack at 5000 K, held it at 3200 K for 4.5 ps, cooled it to 1400 K in 9 ps and then to 100 K, and relaxed it. r²SCAN in our DFT code at 500 eV (PAW, Γ point, dipole correction) then relaxed it for up to 12 steps, towards 0.12 eV/Å. Atoms tagged 0 stayed where the potentials put them, and those tagged 2 moved as one body. The undoped stacks' and crystalline oxides' values were calculated beforehand in our DFT code, with the same PAW files. A threshold shift is the vacuum step of a blank, which is the same stack with a layer of HfO₂, less this stack's. The learned potential is poor for open 4f shells, so it melted Y in place of Ho, and only the DFT relaxation tells the two apart. There Ho is trivalent, with its 4f electrons held in the core, so their levels are left out of the gap.", "check_against_measurements": "This method missed its check: for six elements, differences between mean shifts were 0.32 V off, where 0.25 was allowed and predicting no change gives 0.44. That supports a large change's direction, and not its size. The other quantities are unchecked. No measured shift was compared for Ho. Measured with Sr alone, in other stacks: the most negative of five caps of unknown dose (Kirsch et al., Applied Physics Letters, 2008), whose shifts were 0.25 to 0.6 V in size (Sivasubramani et al., VLSI Symposium 2007).", "limits": "There is no silicon channel, gate metal or fixed charge, and the layer was put at the interface by hand. The potentials have no explicit long-range electrostatics. PET-MAD's energies favour large dipoles more than r²SCAN's do, so it probably exaggerates differences between layers. The slab's free faces can set its gap. The melt's height is fixed by an assumed volume for each oxide, which the added thickness mostly repeats.", "note": "This is one small glass. Its step scatters from glass to glass by 0.6 to 1.2 V, depending on the layer, so only the mean of many is a prediction. A state's shares are as our DFT code divides it among the atoms, and another division would give other shares.", "caution": "Some of these results are doubtful; see the notes after them.", "zero_of_the_shifts": "The blank only adds HfO₂ to HfO₂, which should shift nothing, yet its vacuum step lies 0.26 ± 0.05 V from that of the stack with no layer, for an unknown cause. So the zero of these shifts is unsure by about that much, and those from the blank were mostly more negative than the measured ones.", "threshold_shift_of_all_cells_V": {"mean": -0.954, "standard_error": 0.081, "cells": 128, "mean_from_the_stack_with_no_layer": -0.689}, "r2SCAN": {"vacuum_step_hafnia_less_silica_eV": -0.055, "slab_gap_eV": 4.138, "highest_filled_state_shares": {"Si": 0.0, "O": 0.95, "Hf": 0.05, "Sr": 0.0, "Ho": 0.0}, "lowest_empty_state_shares": {"Si": 0.23, "O": 0.65, "Hf": 0.04, "Sr": 0.07, "Ho": 0.01}, "threshold_shift_V": -1.186, "largest_force_left_eV_per_angstrom": 0.101, "dopants": {"Ho": {"effective_coordination_number": 5.7, "oxygen_bond_angstrom": 2.265, "share_of_its_oxygens_on_Si": 0.75, "share_of_its_oxygens_on_Hf": 0.25}, "Sr": {"effective_coordination_number": 5.41, "oxygen_bond_angstrom": 2.527, "share_of_its_oxygens_on_Si": 0.7, "share_of_its_oxygens_on_Hf": 0.37}}, "Si_O_Si_bridges": 40, "oxygens_on_one_Si": 16, "O_O_bonds": 0}, "structure_from_the_learned_potentials": {"cell_angstrom": [10.5, 10.5, 29.0], "elements": "Si Si O O O O Si Si O Si Si Si O O Si O O O O O Si Si Si O Si Si O O Si Si O Si O O O O O Si Si O O O O O O O O O O O Si O Si O O O Si O O O Si O O O O O O O O Si Si O O O O O Hf Hf Hf O O O Hf O O O O O Hf O Hf O Hf O O O O Hf O O Hf O Hf Hf Hf O O Hf Hf O Hf O O O O O Hf O O O O O Hf Hf Hf O Hf O Hf O O O O O O Hf O O O O O Hf O Hf O Sr Ho O Ho O Sr O O Sr O O Sr Sr O Sr O", "tags": "11101110100010000010101010011111000100001110011001001010010111100110010111211111121212222121212112221222111211222212111221212112221111222222112111111111111111111", "positions_angstrom": [[2.651, 1.885, 11.104], [8.154, 1.015, 9.164], [1.907, 5.765, 9.586], [2.651, 1.291, 7.174], [2.07, 0.721, 10.124], [0.399, 5.848, 12.057], [7.046, 8.079, 14.653], [8.625, 1.405, 6.065], [7.677, 7.864, 13.067], [2.862, 2.906, 7.105], [1.826, 6.92, 8.458], [10.411, 3.842, 6.015], [2.587, 1.576, 12.677], [6.499, 3.457, 7.338], [7.624, 4.631, 7.382], [4.256, 3.054, 6.184], [7.015, 5.874, 6.558], [8.949, 10.359, 5.642], [7.249, 10.032, 11.872], [7.37, 8.236, 5.517], [8.82, 0.093, 11.898], [3.783, 0.12, 7.212], [2.669, 4.375, 9.856], [3.461, 9.398, 6.181], [6.88, 8.403, 11.679], [7.291, 8.768, 8.723], [8.755, 1.414, 7.708], [8.709, 5.326, 13.243], [9.859, 4.636, 12.333], [7.767, 3.889, 10.192], [9.168, 0.498, 10.338], [4.92, 3.682, 11.415], [2.096, 7.242, 5.312], [6.136, 8.044, 7.833], [7.091, 1.838, 5.579], [4.306, 2.24, 10.866], [9.135, 4.276, 6.928], [0.604, 6.722, 5.799], [6.324, 7.329, 6.369], [3.176, 3.6, 8.563], [4.722, 3.762, 12.986], [8.688, 1.428, 12.841], [7.493, 2.367, 9.726], [7.843, 4.937, 8.946], [9.776, 2.42, 5.433], [7.522, 8.054, 10.194], [1.7, 8.39, 9.246], [1.421, 3.504, 6.598], [3.222, 7.095, 7.634], [9.148, 4.024, 10.988], [3.409, 7.758, 6.156], [8.639, 8.682, 7.764], [1.654, 6.447, 15.02], [4.869, 7.239, 5.648], [2.428, 5.3, 14.177], [10.0, 7.893, 5.534], [8.78, 8.806, 6.115], [5.354, 8.093, 11.81], [7.026, 10.352, 8.971], [6.46, 4.119, 11.152], [9.527, 2.283, 13.965], [6.821, 6.582, 15.23], [10.489, 3.336, 13.14], [5.224, 0.85, 6.988], [3.758, 9.966, 8.673], [2.412, 4.396, 18.526], [3.988, 4.85, 10.704], [0.204, 5.249, 5.178], [0.657, 6.54, 7.416], [2.634, 9.656, 9.866], [5.748, 2.313, 6.466], [2.978, 9.245, 11.382], [8.677, 3.02, 15.11], [9.053, 0.794, 17.74], [7.891, 2.49, 23.816], [9.87, 9.513, 12.473], [7.583, 4.194, 19.668], [4.683, 4.144, 17.75], [5.48, 7.609, 19.564], [0.73, 9.552, 20.172], [4.509, 1.333, 14.843], [2.641, 5.995, 23.81], [10.058, 7.579, 19.679], [10.333, 2.493, 23.759], [0.987, 0.672, 18.148], [7.893, 5.989, 23.811], [2.634, 9.494, 23.814], [10.287, 7.746, 21.802], [9.038, 7.742, 23.389], [3.09, 9.683, 16.775], [6.451, 9.49, 22.289], [1.02, 2.333, 20.169], [9.038, 0.739, 23.391], [1.116, 6.013, 20.121], [7.564, 4.237, 21.999], [6.561, 5.989, 20.193], [0.911, 7.805, 18.249], [3.785, 0.741, 23.389], [5.037, 0.74, 21.804], [7.566, 0.738, 22.003], [0.206, 1.82, 16.696], [5.038, 7.739, 21.802], [3.785, 7.743, 23.386], [3.787, 4.242, 23.391], [10.106, 0.916, 19.643], [3.53, 0.216, 19.415], [2.433, 6.585, 16.45], [1.201, 5.995, 22.283], [7.677, 9.645, 17.483], [9.128, 2.852, 19.663], [6.451, 5.989, 22.288], [7.565, 7.742, 22.001], [5.037, 4.241, 21.806], [10.288, 0.741, 21.803], [4.515, 6.091, 18.314], [10.334, 5.994, 23.756], [2.451, 6.371, 18.472], [5.98, 0.264, 17.644], [6.421, 2.534, 20.174], [2.315, 7.746, 21.995], [2.316, 0.745, 21.998], [6.164, 9.516, 20.156], [6.45, 2.487, 22.289], [3.987, 0.956, 16.651], [1.198, 9.495, 22.284], [8.797, 8.924, 19.016], [5.356, 0.84, 19.581], [10.329, 9.495, 23.758], [1.202, 2.494, 22.286], [2.64, 2.494, 23.815], [8.13, 8.869, 15.63], [9.237, 5.602, 19.173], [6.731, 4.251, 17.899], [2.224, 1.997, 16.164], [5.076, 9.49, 23.756], [9.038, 4.239, 23.386], [5.082, 2.49, 23.763], [5.084, 5.994, 23.762], [7.886, 9.491, 23.822], [2.316, 4.244, 21.999], [4.472, 2.24, 18.188], [0.412, 4.098, 19.42], [10.288, 4.24, 21.801], [2.199, 9.553, 18.64], [1.716, 7.796, 14.034], [1.454, 10.145, 13.543], [3.09, 3.204, 14.417], [0.051, 6.298, 15.23], [9.883, 7.279, 13.333], [4.572, 4.118, 15.857], [4.615, 7.632, 16.237], [1.872, 3.296, 10.758], [0.003, 1.229, 14.75], [8.851, 5.239, 16.525], [5.701, 8.944, 14.561], [0.005, 3.613, 17.468], [6.651, 4.328, 14.28], [4.944, 0.013, 12.83], [3.444, 8.023, 19.271], [3.121, 6.878, 12.1], [6.401, 8.081, 17.882]]}, "structure_after_r2SCAN": {"cell_angstrom": [10.5, 10.5, 29.0], "elements": "Si Si O O O O Si Si O Si Si Si O O Si O O O O O Si Si Si O Si Si O O Si Si O Si O O O O O Si Si O O O O O O O O O O O Si O Si O O O Si O O O Si O O O O O O O O Si Si O O O O O Hf Hf Hf O O O Hf O O O O O Hf O Hf O Hf O O O O Hf O O Hf O Hf Hf Hf O O Hf Hf O Hf O O O O O Hf O O O O O Hf Hf Hf O Hf O Hf O O O O O O Hf O O O O O Hf O Hf O Sr Ho O Ho O Sr O O Sr O O Sr Sr O Sr O", "tags": "11101110100010000010101010011111000100001110011001001010010111100110010111211111121212222121212112221222111211222212111221212112221111222222112111111111111111111", "positions_angstrom": [[2.567, 1.843, 11.039], [8.161, 1.005, 9.159], [1.902, 5.755, 9.566], [2.651, 1.291, 7.174], [1.988, 0.689, 10.05], [0.357, 5.828, 11.946], [7.069, 8.032, 14.53], [8.625, 1.405, 6.065], [7.719, 7.811, 12.964], [2.862, 2.906, 7.105], [1.826, 6.92, 8.458], [10.411, 3.842, 6.015], [2.51, 1.554, 12.607], [6.499, 3.457, 7.338], [7.624, 4.631, 7.382], [4.256, 3.054, 6.184], [7.015, 5.874, 6.558], [8.949, 10.359, 5.642], [7.288, 9.987, 11.808], [7.37, 8.236, 5.517], [8.851, 0.068, 11.85], [3.783, 0.12, 7.212], [2.614, 4.345, 9.855], [3.461, 9.398, 6.181], [6.906, 8.368, 11.619], [7.291, 8.768, 8.723], [8.755, 1.414, 7.708], [8.694, 5.33, 13.195], [9.829, 4.624, 12.289], [7.734, 3.866, 10.168], [9.204, 0.472, 10.288], [4.876, 3.596, 11.36], [2.096, 7.242, 5.312], [6.136, 8.044, 7.833], [7.091, 1.838, 5.579], [4.221, 2.189, 10.759], [9.135, 4.276, 6.928], [0.604, 6.722, 5.799], [6.324, 7.329, 6.369], [3.176, 3.6, 8.563], [4.754, 3.541, 12.933], [8.638, 1.438, 12.722], [7.468, 2.343, 9.706], [7.843, 4.937, 8.946], [9.776, 2.42, 5.433], [7.561, 8.017, 10.149], [1.7, 8.376, 9.254], [1.421, 3.504, 6.598], [3.222, 7.095, 7.634], [9.1, 3.976, 10.976], [3.409, 7.758, 6.156], [8.639, 8.682, 7.764], [1.684, 6.367, 14.838], [4.869, 7.239, 5.648], [2.464, 5.243, 13.972], [10.0, 7.893, 5.534], [8.78, 8.806, 6.115], [5.38, 8.045, 11.724], [7.026, 10.352, 8.971], [6.388, 4.101, 11.061], [9.478, 2.258, 13.861], [6.779, 6.546, 15.094], [10.466, 3.328, 13.094], [5.224, 0.85, 6.988], [3.758, 9.966, 8.673], [2.455, 4.345, 18.346], [3.91, 4.791, 10.748], [0.204, 5.249, 5.178], [0.657, 6.54, 7.416], [2.623, 9.661, 9.848], [5.748, 2.313, 6.466], [3.031, 9.292, 11.351], [8.624, 2.979, 15.008], [9.016, 0.741, 17.599], [7.898, 2.434, 23.598], [9.921, 9.531, 12.458], [7.589, 4.141, 19.459], [4.665, 4.097, 17.596], [5.472, 7.558, 19.359], [0.717, 9.48, 19.952], [4.462, 1.258, 14.709], [2.648, 5.939, 23.592], [10.07, 7.52, 19.471], [10.34, 2.437, 23.541], [0.955, 0.608, 17.947], [7.9, 5.933, 23.593], [2.641, 9.438, 23.595], [10.293, 7.69, 21.584], [9.044, 7.686, 23.171], [3.016, 9.615, 16.517], [6.457, 9.434, 22.07], [1.042, 2.281, 19.95], [9.045, 0.683, 23.173], [1.131, 5.968, 19.916], [7.571, 4.181, 21.781], [6.568, 5.935, 19.978], [0.911, 7.732, 18.022], [3.792, 0.685, 23.171], [5.044, 0.684, 21.586], [7.573, 0.682, 21.785], [0.154, 1.777, 16.54], [5.044, 7.683, 21.584], [3.792, 7.687, 23.168], [3.794, 4.186, 23.172], [10.107, 0.887, 19.467], [3.516, 0.164, 19.119], [2.459, 6.5, 16.26], [1.208, 5.939, 22.065], [7.651, 9.592, 17.312], [9.146, 2.802, 19.472], [6.458, 5.933, 22.07], [7.572, 7.686, 21.783], [5.044, 4.185, 21.588], [10.295, 0.685, 21.585], [4.523, 6.049, 18.14], [10.34, 5.938, 23.538], [2.464, 6.323, 18.285], [5.938, 0.203, 17.435], [6.43, 2.481, 19.954], [2.322, 7.69, 21.776], [2.323, 0.689, 21.779], [6.173, 9.474, 19.931], [6.457, 2.431, 22.071], [3.969, 0.88, 16.514], [1.205, 9.439, 22.066], [8.764, 8.778, 18.78], [5.336, 0.795, 19.386], [10.336, 9.439, 23.54], [1.208, 2.438, 22.068], [2.646, 2.438, 23.596], [8.182, 8.782, 15.495], [9.253, 5.539, 18.968], [6.733, 4.209, 17.696], [2.166, 1.899, 15.963], [5.082, 9.434, 23.538], [9.045, 4.183, 23.168], [5.088, 2.434, 23.544], [5.09, 5.938, 23.544], [7.893, 9.435, 23.603], [2.322, 4.188, 21.781], [4.475, 2.196, 18.01], [0.43, 4.051, 19.237], [10.294, 4.184, 21.582], [2.159, 9.486, 18.404], [1.731, 7.737, 13.888], [1.533, 10.136, 13.701], [3.066, 3.138, 14.309], [0.084, 6.229, 15.055], [9.917, 7.271, 13.228], [4.528, 4.067, 15.709], [4.61, 7.579, 16.049], [1.777, 3.248, 10.682], [-0.092, 1.158, 14.624], [8.858, 5.234, 16.371], [5.752, 8.938, 14.429], [0.024, 3.579, 17.288], [6.614, 4.277, 14.223], [4.974, 0.022, 12.706], [3.441, 7.993, 19.05], [3.134, 6.911, 11.981], [6.363, 8.04, 17.668]]}, "notes_on_the_results": {"known_limit": "Where our DFT code holds a lanthanide's 4f shell in the core, it uses pslibrary's PAW files with an added f projector. That projector was set by agreement with VASP, so a repeat in VASP isn't wholly independent. "}, "run_times": ["melt and quench of 2 cells with the learned potential PET-MAD, 64 runs (161 atoms): 2,515 to 6,656 s each on 4 vCPUs (AMD EPYC, Intel Xeon).", "r²SCAN relaxation in our DFT code, 128 runs (161 atoms): 128 to 1,848 s each on 16 vCPUs (AMD EPYC, Intel Xeon).", "HSE06 single point in our DFT code, 4 runs (161 atoms): 502 to 836 s each on 16 vCPUs (AMD EPYC, Intel Xeon)."]}